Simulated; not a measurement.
{"formula": "Pt2AuAl", "space_group": "P4/mmm", "property": "Bader charges", "method": {"name": "r²SCAN, with Bader's analysis of the density", "program": "our DFT code", "known_error": "In our tests on over 100 crystals, our DFT code's and VASP's mean charges of an element differed by 0.01 e in the median, and by about 0.3 e at most, in perchlorates, where our DFT code's match a calculation with all the electrons."}, "notes": ["A Bader charge is not an oxidation state: in a salt it's usually smaller, and in an alloy it also counts how the atoms share the space.", "Our own script averages the atoms' charges, and gives any maximum of the density on a bond between two like atoms of a non-metal or metalloid to those atoms.", "Electrons between the atoms, as in an electride, count as an atom's unless the density has a maximum there.", "The values leave out spin–orbit coupling."], "structure": {"cell": {"a": 2.884, "c": 7.361}, "sites": [["Pt", "2g", 0, 0, 0.2849], ["Au", "1c", 0.5, 0.5, 0], ["Al", "1d", 0.5, 0.5, 0.5]], "relaxed_in": "r²SCAN", "starting_structure": "a calculated one from the Alexandria database"}, "values": {"mean_charges_e": {"Pt": -1.12, "Au": -0.02, "Al": 2.27}, "mean_basin_volumes_Å3": {"Pt": 19.9, "Au": 17.2, "Al": 4.3}}, "ground_state": {"method": "r²SCAN", "program": "our DFT code", "energy_above_hull_meV_per_atom": 22, "magnetic_order": "none"}, "run_times": {"this_property": ["Our DFT code, r²SCAN single point with Bader charges (4 atoms, 3,468 k-points): 17 s on 4 vCPUs (AMD EPYC)."]}}